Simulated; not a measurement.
{"formula": "Sr2AgRhO5", "space_group": "Cmcm", "property": "band gap", "method": {"name": "HSE06, without phonons or spin–orbit coupling", "program": "dft", "known_error": "In our tests HSE06 left no gap in two magnets that are measured to have one of about 1 eV or more."}, "notes": ["The calculation keeps the crystal's symmetry, so it could miss a gap that needs orbitals or charges to order, or atoms to pair.", "Spin–orbit coupling, which is left out, can open a gap in a partly filled 4d or 5d shell.", "An atomic sphere holds only a third to three quarters of a 4d or 5d ion's spin.", "The remaining notes are on the crystal's structure and ground state.", "Without a U, r²SCAN can turn an insulating oxide or halide with moments into a metal.", "r²SCAN can give a metal moments that are too large, or that the real one lacks, and can choose the wrong order."], "caution": "The crystal's structure or ground state is in some doubt; see the notes after the results.", "values": {"band_gap_eV": 0.0, "sizes_of_the_largest_moments_within_atomic_spheres_μB": {"Rh": 0.64, "O": 0.23, "Ag": 0.17}}, "structure": {"cell": {"a": 3.279, "b": 15.477, "c": 9.309}, "sites": [["Ag", "4c", 0, 0.008, 0.25], ["Sr", "8f", 0, 0.3767, 0.0312], ["Rh", "4c", 0, 0.7278, 0.25], ["O", "4a", 0, 0, 0], ["O", "4c", 0, 0.6051, 0.25], ["O", "4c", 0, 0.8577, 0.25], ["O", "8f", 0, 0.2241, 0.1175]], "relaxed_in": "r²SCAN", "starting_structure": "a calculated one from the Alexandria database"}, "ground_state": {"method": "r²SCAN", "program": "dft", "energy_above_hull_meV_per_atom": 72, "band_gap_eV": 0.0, "magnetic_order": "antiferromagnetic", "kind_of_order_is_decided_in_this_method": false}, "notes_on_the_results": {"notes": ["The remaining notes are on the crystal's structure and ground state.", "The magnetic order is undecided, since the lowest states are too close to rank with confidence.", "The ground state leaves out spin–orbit coupling, which is strong on Rh, and can change or remove the moments, and with them the order and any gap."]}, "run_times": {"this_property": ["HSE06 single point with band energies, 2 runs (36 atoms, 32 k-points, bands at 13 k-points, spin-polarised): 4.8 to 5.0 min each on 32 vCPUs (Intel Xeon).", "PBEsol+U single point, 6 runs (36 atoms, 10 k-points, spin-polarised): 25 to 35 s each on 4 vCPUs (Intel Xeon), summing to 2.9 min.", "PBEsol+U search for the lowest filling of the orbitals (36 atoms, 10 k-points, spin-polarised, light settings): 7.9 min on 4 vCPUs (Intel Xeon).", "Together these used 5.9 vCPU-hours."]}}